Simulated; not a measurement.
{"series": "Ions by the loss of H from MCp2H, in the gas", "what_changes": "the central atom, M", "about": "These values are gathered from the members' own records, and the series may have further members that aren't given here. A pair of members is compared in the methods that have both. The methods disagree on it if two put it in opposite orders, each by more than any stated margin, and it's otherwise too close to tell if one is within that margin. Signs are counted likewise. A percentage is null where the mean size is within the margin. Agreement between methods doesn't show that they're right.", "quantities": [{"quantity": "the threshold at 0 K of dissociative attachment, with the electron on what is lost, in eV", "methods_and_checks": ["A threshold is the least energy that an electron has to bring for the parts at rest, with no barrier or resonance calculated, and a negative one means that the step gives out energy. Single points in PySCF, in a triple-zeta basis with diffuse functions (quadruple zeta for CCSD(T)), on ωB97X-D3(BJ) structures, with a shared spin–orbit shift and, unless the value is vertical, zero-point energy. A member may never have been made. Each ion has the lowest form that any start reached. Other isomers weren't searched for, and may lie lower. Thresholds of attachment aren't checked against measurements."], "members": [{"member": "e⁻ + ScCp2H → ScCp2 + H⁻", "ωB97M-V": 2.09, "PBE0-D3(BJ)": 2.13, "r²SCAN-D4": 2.13, "B2GP-PLYP-D3(BJ)": 2.41}, {"member": "e⁻ + YCp2H → YCp2 + H⁻", "ωB97M-V": 2.52, "PBE0-D3(BJ)": 2.46, "r²SCAN-D4": 2.4, "B2GP-PLYP-D3(BJ)": 2.62}, {"member": "e⁻ + LaCp2H → LaCp2 + H⁻", "ωB97M-V": 2.26, "PBE0-D3(BJ)": 2.18, "r²SCAN-D4": 2.08, "B2GP-PLYP-D3(BJ)": 2.32}, {"member": "e⁻ + HfCp2H → HfCp2 + H⁻", "note": "The singlet of HfCp2 lies too close to its triplet to be sure of its spin.", "ωB97M-V": 2.69, "PBE0-D3(BJ)": 2.64, "r²SCAN-D4": 2.59, "B2GP-PLYP-D3(BJ)": 2.82}, {"member": "e⁻ + MoCp2H → MoCp2 + H⁻", "ωB97M-V": 1.85, "PBE0-D3(BJ)": 1.99, "r²SCAN-D4": 1.99, "B2GP-PLYP-D3(BJ)": 2.21}, {"member": "e⁻ + WCp2H → WCp2 + H⁻", "ωB97M-V": 2.22, "PBE0-D3(BJ)": 2.37, "r²SCAN-D4": 2.35, "B2GP-PLYP-D3(BJ)": 2.54}], "agreement": {"margin": 0.05, "all methods": {"on_each_member's_sign": {"agree": 6, "disagree": 0}, "on_each_pair's_order": {"agree": 12, "disagree": 1, "too_close_to_tell": 2}}, "PBE0-D3(BJ) against ωB97M-V": {"on_each_member's_sign": {"agree": 6, "disagree": 0}, "on_each_pair's_order": {"agree": 13, "disagree": 0, "too_close_to_tell": 2}, "mean_difference": 0.0233, "mean_absolute_difference_as_percent_of_the_mean_size": 3.8, "mean_absolute_difference_in_changes_between_members_as_percent_of_their_mean_size": 33.3}, "r²SCAN-D4 against ωB97M-V": {"on_each_member's_sign": {"agree": 6, "disagree": 0}, "on_each_pair's_order": {"agree": 12, "disagree": 0, "too_close_to_tell": 3}, "mean_difference": -0.015, "mean_absolute_difference_as_percent_of_the_mean_size": 5.2, "mean_absolute_difference_in_changes_between_members_as_percent_of_their_mean_size": 45.0}, "B2GP-PLYP-D3(BJ) against ωB97M-V": {"on_each_member's_sign": {"agree": 6, "disagree": 0}, "on_each_pair's_order": {"agree": 13, "disagree": 1, "too_close_to_tell": 1}, "mean_difference": 0.215, "mean_absolute_difference_as_percent_of_the_mean_size": 9.5, "mean_absolute_difference_in_changes_between_members_as_percent_of_their_mean_size": 42.5}}}, {"quantity": "the threshold at 0 K of dissociative ionisation, in eV", "methods_and_checks": ["A threshold is the least energy that an electron has to bring for the parts at rest, with no barrier or resonance calculated, and a negative one means that the step gives out energy. Single points in PySCF, in a triple-zeta basis with diffuse functions (quadruple zeta for CCSD(T)), on ωB97X-D3(BJ) structures, with a shared spin–orbit shift and, unless the value is vertical, zero-point energy. A member may never have been made. Each ion has the lowest form that any start reached. Other isomers weren't searched for, and may lie lower. The check that follows covers only the members that are marked as within it. On 16 measured thresholds of dissociative ionisation (of halomethanes, three hydrides and three carbonyls), ωB97M-V is off by a mean of 0.25 eV (2.1%), which passes the limit of 3% that was set beforehand, as do its trends."], "members": [{"member": "e⁻ + ScCp2H → ScCp2⁺ + H + 2 e⁻", "ωB97M-V": 8.05, "PBE0-D3(BJ)": 7.88, "r²SCAN-D4": 7.98, "B2GP-PLYP-D3(BJ)": 7.96}, {"member": "e⁻ + YCp2H → YCp2⁺ + H + 2 e⁻", "ωB97M-V": 7.95, "PBE0-D3(BJ)": 7.76, "r²SCAN-D4": 7.87, "B2GP-PLYP-D3(BJ)": 7.85}, {"member": "e⁻ + LaCp2H → LaCp2⁺ + H + 2 e⁻", "ωB97M-V": 7.54, "PBE0-D3(BJ)": 7.38, "r²SCAN-D4": 7.48, "B2GP-PLYP-D3(BJ)": 7.42}, {"member": "e⁻ + HfCp2H → HfCp2⁺ + H + 2 e⁻", "ωB97M-V": 8.68, "PBE0-D3(BJ)": 8.53, "r²SCAN-D4": 8.66, "B2GP-PLYP-D3(BJ)": 8.62}, {"member": "e⁻ + MoCp2H → MoCp2⁺ + H + 2 e⁻", "ωB97M-V": 8.48, "PBE0-D3(BJ)": 8.38, "r²SCAN-D4": 8.51, "B2GP-PLYP-D3(BJ)": 8.62}, {"member": "e⁻ + WCp2H → WCp2⁺ + H + 2 e⁻", "ωB97M-V": 8.72, "PBE0-D3(BJ)": 8.71, "r²SCAN-D4": 8.84, "B2GP-PLYP-D3(BJ)": 8.91}], "agreement": {"margin": 0.05, "all methods": {"on_each_member's_sign": {"agree": 6, "disagree": 0}, "on_each_pair's_order": {"agree": 13, "disagree": 0, "too_close_to_tell": 2}}, "PBE0-D3(BJ) against ωB97M-V": {"on_each_member's_sign": {"agree": 6, "disagree": 0}, "on_each_pair's_order": {"agree": 14, "disagree": 0, "too_close_to_tell": 1}, "mean_difference": -0.13, "mean_absolute_difference_as_percent_of_the_mean_size": 1.6, "mean_absolute_difference_in_changes_between_members_as_percent_of_their_mean_size": 13.1}, "r²SCAN-D4 against ωB97M-V": {"on_each_member's_sign": {"agree": 6, "disagree": 0}, "on_each_pair's_order": {"agree": 14, "disagree": 0, "too_close_to_tell": 1}, "mean_difference": -0.0133, "mean_absolute_difference_as_percent_of_the_mean_size": 0.8, "mean_absolute_difference_in_changes_between_members_as_percent_of_their_mean_size": 15.7}, "B2GP-PLYP-D3(BJ) against ωB97M-V": {"on_each_member's_sign": {"agree": 6, "disagree": 0}, "on_each_pair's_order": {"agree": 13, "disagree": 0, "too_close_to_tell": 2}, "mean_difference": -0.00667, "mean_absolute_difference_as_percent_of_the_mean_size": 1.4, "mean_absolute_difference_in_changes_between_members_as_percent_of_their_mean_size": 27.0}}}, {"quantity": "the threshold at 0 K of dissociative attachment, with the electron on what remains, in eV", "methods_and_checks": ["A threshold is the least energy that an electron has to bring for the parts at rest, with no barrier or resonance calculated, and a negative one means that the step gives out energy. Single points in PySCF, in a triple-zeta basis with diffuse functions (quadruple zeta for CCSD(T)), on ωB97X-D3(BJ) structures, with a shared spin–orbit shift and, unless the value is vertical, zero-point energy. A member may never have been made. Each ion has the lowest form that any start reached. Other isomers weren't searched for, and may lie lower. Thresholds of attachment aren't checked against measurements."], "members": [{"member": "e⁻ + ScCp2H → ScCp2⁻ + H", "note": "The singlet of ScCp2⁻ lies too close to its triplet to be sure of its spin.", "ωB97M-V": 3.01, "PBE0-D3(BJ)": 2.64, "r²SCAN-D4": 2.59, "B2GP-PLYP-D3(BJ)": 2.98}, {"member": "e⁻ + YCp2H → YCp2⁻ + H", "note": "In ωB97M-V, YCp2⁻ is a mixture of spins (⟨S²⟩ is 0.22, against 0.00 for a pure singlet), and no energy is corrected for that.", "ωB97M-V": 2.97, "PBE0-D3(BJ)": 2.66, "r²SCAN-D4": 2.61, "B2GP-PLYP-D3(BJ)": 2.81}, {"member": "e⁻ + LaCp2H → LaCp2⁻ + H", "note": "The triplet of LaCp2⁻ lies too close to its singlet to be sure of its spin. In ωB97M-V, LaCp2⁻ is a mixture of spins (⟨S²⟩ is 0.59, against 0.00 for a pure singlet), and no energy is corrected for that.", "ωB97M-V": 2.63, "PBE0-D3(BJ)": 2.29, "r²SCAN-D4": 2.25, "B2GP-PLYP-D3(BJ)": 2.38}, {"member": "e⁻ + HfCp2H → HfCp2⁻ + H", "ωB97M-V": 3.36, "PBE0-D3(BJ)": 2.93, "r²SCAN-D4": 2.9, "B2GP-PLYP-D3(BJ)": 3.14}, {"member": "e⁻ + MoCp2H → MoCp2⁻ + H", "ωB97M-V": 2.16, "PBE0-D3(BJ)": 2.09, "r²SCAN-D4": 2.16, "B2GP-PLYP-D3(BJ)": 1.96}, {"member": "e⁻ + WCp2H → WCp2⁻ + H", "ωB97M-V": 2.64, "PBE0-D3(BJ)": 2.64, "r²SCAN-D4": 2.68, "B2GP-PLYP-D3(BJ)": 2.49}], "agreement": {"margin": 0.05, "all methods": {"on_each_member's_sign": {"agree": 6, "disagree": 0}, "on_each_pair's_order": {"agree": 11, "disagree": 2, "too_close_to_tell": 2}}, "PBE0-D3(BJ) against ωB97M-V": {"on_each_member's_sign": {"agree": 6, "disagree": 0}, "on_each_pair's_order": {"agree": 11, "disagree": 0, "too_close_to_tell": 4}, "mean_difference": -0.253, "mean_absolute_difference_as_percent_of_the_mean_size": 9.1, "mean_absolute_difference_in_changes_between_members_as_percent_of_their_mean_size": 41.2}, "r²SCAN-D4 against ωB97M-V": {"on_each_member's_sign": {"agree": 6, "disagree": 0}, "on_each_pair's_order": {"agree": 11, "disagree": 2, "too_close_to_tell": 2}, "mean_difference": -0.263, "mean_absolute_difference_as_percent_of_the_mean_size": 9.9, "mean_absolute_difference_in_changes_between_members_as_percent_of_their_mean_size": 50.6}, "B2GP-PLYP-D3(BJ) against ωB97M-V": {"on_each_member's_sign": {"agree": 6, "disagree": 0}, "on_each_pair's_order": {"agree": 13, "disagree": 0, "too_close_to_tell": 2}, "mean_difference": -0.168, "mean_absolute_difference_as_percent_of_the_mean_size": 6.0, "mean_absolute_difference_in_changes_between_members_as_percent_of_their_mean_size": 18.1}}}]}